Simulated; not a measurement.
{"formula": "YRh2PdB", "space_group": "P4/mmm", "property": "orbital make-up of the electronic states", "method": {"name": "r²SCAN, with Löwdin's projections of the states", "program": "our DFT code", "known_error": "In our tests on 61 crystals, our DFT code and VASP agreed within 0.05 eV on a centre and 1 point on a share nine times in ten, but another choice of orbitals often changes a share by 10 to 60% of itself, and typically moves a centre by 0.1 eV, or by 0.3 for an early metal's d and 0.7 for a metal's p."}, "notes": ["Our DFT code projects the states on free atoms' orbitals, made orthogonal by Löwdin's method, and our own script averages over energy, so counts and shares are approximate.", "A shell's centre is the mean energy of the middle 80% of its filled states, over all its element's atoms, and its marks are the means around their 10% and 90% points. Its count includes its share of the bonds, so a formally empty shell has one too.", "Energies are from the Fermi level, and states are counted down to −12 eV, or −17 for Y 4d and B 2p. A shell may have gaps between its marks, so its centre is a mean and needn't be a level. Weight in a distant band can pull a mark far out, and the centre too.", "Densities of states are of both spins, and are converged to about 5%, except beside narrow peaks and in dips. Those at the Fermi level are averaged over about 0.1 eV, so beside a steep edge they take in its tail.", "The rest of the states lies in shells that aren't named, such as most elements' outer s, or in no orbital, as between the atoms. Most metals' empty p shells aren't projected on, so their neighbours' counts and shares take in part of that weight.", "The d shell of Y is wide enough to take in part of the neighbours' states, so its weight in the filled states and at the Fermi level can be too high."], "values": {"filled_shells": {"Y 4d": {"electrons_per_atom": 1.9, "centre_eV": -3.22, "lower_mark_eV": -5.5, "upper_mark_eV": -1.5}, "Rh 4d": {"electrons_per_atom": 8.4, "centre_eV": -2.86, "lower_mark_eV": -5.3, "upper_mark_eV": -1.3}, "Pd 4d": {"electrons_per_atom": 9.2, "centre_eV": -4.05, "lower_mark_eV": -5.8, "upper_mark_eV": -2.0}, "B 2p": {"electrons_per_atom": 2.4, "centre_eV": -4.83, "lower_mark_eV": -6.6, "upper_mark_eV": -1.8}}, "states_at_the_fermi_level_per_eV_per_atom": 0.05, "mean_states_per_eV_per_atom_in_ranges_from_the_fermi_level": {"−1.5 to 0 eV": 0.46, "−0.3 to 0 eV": 0.049, "0 to 0.3 eV": 0.068, "0 to 1.5 eV": 0.45}, "shares_at_the_fermi_level_percent": {"Rh 4d": 36, "B 2p": 22, "Pd 4d": 10, "Y 4d": 6, "the rest": 27}, "states_at_the_fermi_level_per_eV_per_atom_of_its_element": {"Y 4d": 0.014, "Rh 4d": 0.044, "Pd 4d": 0.024, "B 2p": 0.054}}, "structure": {"cell": {"a": 4.192, "c": 4.218}, "sites": [["Y", "1a", 0, 0, 0], ["Rh", "2e", 0, 0.5, 0.5], ["Pd", "1c", 0.5, 0.5, 0], ["B", "1d", 0.5, 0.5, 0.5]], "relaxed_in": "r²SCAN", "starting_structure": "a calculated one from the Open Quantum Materials Database"}, "ground_state": {"method": "r²SCAN", "program": "our DFT code", "energy_above_hull_meV_per_atom": 0, "magnetic_order": "none"}, "notes_on_the_results": {"notes": ["Within 1.5 eV of the Fermi level the density of states, per eV and atom and averaged over about 0.1 eV, is highest (0.97) at −0.95 eV. Within 1.5 eV of the Fermi level it is lowest (0.043) at −0.05 eV."]}, "run_times": {"this_property": ["Our DFT code, r²SCAN single point with density of states (5 atoms, 9×9×9 k-mesh, 16×16×16 k-mesh for the density of states): 26 s on 4 vCPUs (AMD EPYC)."]}}